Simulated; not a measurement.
{"reaction": "In(SiH3)3 → In(SiH3)2 + SiH3", "what": "Loss of SiH3 from tris(silyl)indium as a radical, in the gas", "ligands": {"SiH3": "silyl"}, "about": "Each species is calculated as one uncharged molecule in vacuum, in its lowest form found, whatever its form in a real solid, liquid or vapour. Molecules are chosen to fill series, and some have never been made.", "series": ["Loss of SiH3 from M(SiH3)3 as a radical, in the gas", "Loss of X from InX3 as a radical, in the gas", "Loss of SiH3 from In(SiH3)Z2 as a radical, in the gas"], "method": {"program": "The DFT code, in Gaussian basis sets, with all electrons and scalar relativity (X2C).", "structures": "Shapes, conformers and spins were searched with the learned potential OrbMol-v2. The lowest few of each spin were then relaxed in PBE0-D3(BJ), which also gave the harmonic vibrations. That used x2c-TZVPPall on C and H, and the energies' basis on other atoms.", "energies": "Single points on those structures, each with a search for lower electronic states, in x2c-TZVPPall (quadruple zeta from K on) with added diffuse functions, and with no counterpoise correction. Open shells are unrestricted, and so is a singlet where that lowers it. Each species has the spin that is lowest in ωB97M-V, which is the main method. ωB97M(2) is a double hybrid.", "CCSD(T)": "On restricted Hartree–Fock orbitals, in x2c-TZVPPall, plus MP2's change on going to x2c-QZVPPall with added diffuse functions. Hf to Hg instead have cc-pwCVTZ-PP and cc-pwCVQZ-PP, with core potentials. The valence is correlated, with any shells just under it, and the rest is frozen. It isn't extrapolated to a complete basis.", "thermal_terms": "An ideal gas at 1 bar, of rigid rotors with PBE0-D3(BJ)'s unscaled harmonic vibrations. The entropy of modes under about 100 cm⁻¹ is damped by Grimme's formula. Only one conformer counts, so entropies and free energies of floppy molecules are rough. All the methods share these terms, and the spin–orbit shift.", "charges_and_bond_orders": "Intrinsic charges and spin populations come from the DFT code's own form of intrinsic atomic orbitals, and bond orders are Wiberg–Mayer indices in similar orbitals.", "spin_orbit_coupling": "Its shift is that of self-consistent two-component PBE0, in a triple-zeta basis with spin–orbit core potentials on heavy atoms. A light degenerate radical has its first-order lowering instead, and a free F, Cl or Br atom has its hydride's shift plus that lowering (an atom's from the DFT code's built-in PBE atom)."}, "check_against_measurements": "This reaction counts as unchecked, as the check had too few cases like it. On 36 measured main-group bond enthalpies (nearly all to H, halogens or alkyls, and none of them to Ga or In), ωB97M-V is off by a mean of 10 kJ/mol (3.1%), and passes the marks that were set beforehand.", "check_of_the_search": "Of 139 random reactions that were searched again, with 2.5 times the effort and other random starts, 0 of 263 species and 2 of 32 saddles came out over 4 kJ/mol lower. The largest fall in a barrier was 41 kJ/mol (13%). The reaction enthalpies moved by a mean of 0.1 kJ/mol (0.04%). That leaves out 1 whose repeat hadn't ended.", "products_less_reactants": {"enthalpy_at_298_K_kJ_per_mol": {"ωB97M-V": 257.9, "PBE0-D3(BJ)": 246.2, "r²SCAN-D4": 233.8, "ωB97M(2)": 256.9, "CCSD(T)": 251.6}, "agreement": "The 5 values agree on its sign. They span 24 kJ/mol, or 9% of ωB97M-V's.", "its_parts_kJ_per_mol": {"ωB97M-V electronic energy": 266.3, "spin–orbit shift": -0.1, "PBE0-D3(BJ) zero-point energy": -9.5, "heating to 298 K": 1.2}, "PBE0-D3(BJ)_entropy_at_298_K_J_per_mol_K": 160, "ωB97M-V_Gibbs_energy_at_1_bar_kJ_per_mol": {"298 K": 210, "500 K": 176, "700 K": 142}, "D3(BJ)_dispersion's_part_of_PBE0's_value_kJ_per_mol": 6.7}, "the_broken_bond_in_PBE0-D3(BJ)": {"ligand": "SiH3", "distances_Å": {"In–Si": 2.586}, "bond_order": 0.95, "relaxed_force_constant_N_per_m": 114, "ligand's_intrinsic_charge_e": -0.11, "ligand's_Bader_charge_e": -0.15, "electronic_energy_to_part_the_unrelaxed_fragments_kJ_per_mol": 257, "their_relaxation_afterwards_kJ_per_mol": {"the rest": -1, "the ligand": -3}}, "ceilings_on_the_rate": {"method": "A rough ceiling, as no path was searched: the equilibrium constant, times the rate at which the two products would rejoin if every collision of hard spheres 5 Å across did so, and at most kT/h. A barrier to rejoining, a change of spin or the need to line up makes the real rate lower, perhaps by powers of ten. It's the forward rate alone, in the high-pressure limit, so a small molecule at a reactor's pressure can be far slower, and a surface far faster. The rates aren't checked against measurements, and an error of 10 kJ/mol changes one 8-fold at 300 °C. The methods share their entropies, whose error can be tenfold too, and isn't in the spread.", "200 °C": {"log10_of_the_rate_per_s": {"ωB97M-V": -10.0, "PBE0-D3(BJ)": -8.7, "r²SCAN-D4": -7.4, "ωB97M(2)": -9.9, "CCSD(T)": -9.3}, "spread_across_methods_in_powers_of_ten": 2.7, "in_ωB97M-V": {"set_by": "the products' parting", "ΔH_kJ_per_mol": 256, "log10_of_the_prefactor_of_exp(−ΔH/RT)_per_s": 18.2}}, "300 °C": {"log10_of_the_rate_per_s": {"ωB97M-V": -5.0, "PBE0-D3(BJ)": -4.0, "r²SCAN-D4": -2.8, "ωB97M(2)": -5.0, "CCSD(T)": -4.5}, "spread_across_methods_in_powers_of_ten": 2.2, "in_ωB97M-V": {"set_by": "the products' parting", "ΔH_kJ_per_mol": 255, "log10_of_the_prefactor_of_exp(−ΔH/RT)_per_s": 18.2}}, "400 °C": {"log10_of_the_rate_per_s": {"ωB97M-V": -1.5, "PBE0-D3(BJ)": -0.6, "r²SCAN-D4": 0.3, "ωB97M(2)": -1.5, "CCSD(T)": -1.1}, "spread_across_methods_in_powers_of_ten": 1.9, "in_ωB97M-V": {"set_by": "the products' parting", "ΔH_kJ_per_mol": 253, "log10_of_the_prefactor_of_exp(−ΔH/RT)_per_s": 18.1}}}, "species": [{"species": "In(SiH3)3", "name": "tris(silyl)indium", "formula": "H9InSi3", "spin": "singlet", "starts_relaxed": {"by the learned potential": 16, "by DFT, until clearly higher": 3}, "in_PBE0-D3(BJ)": {"bonds_to_the_centre": [{"ligand": "SiH3", "count": 3, "distances_Å": {"In–Si": 2.585}, "bond_order": 0.96, "relaxed_force_constant_N_per_m": 114, "ligand's_intrinsic_charge_e": -0.11}], "angles_degrees": {"Si–In–Si": [120, 121]}, "centre's_charge_e": {"intrinsic": 0.32, "Bader": 0.46}, "dipole_moment_D": 0.05, "highest_filled_level_eV": -7.05, "orbital_gap_eV": 4.51, "zero_point_energy_kJ_per_mol": 188.9, "entropy_at_298_K_J_per_mol_K": 429, "strongest_harmonic_infrared_bands_[cm⁻¹,km/mol]": [[829, 1105], [934, 113], [2183, 262], [2197, 251], [2206, 278]], "atoms_Å": "In 0.000 0.000 0.000; Si -2.071 0.353 -1.506; H -3.299 -0.227 -0.895; H -1.849 -0.346 -2.805; H -2.341 1.785 -1.807; Si 1.706 1.921 0.294; H 1.063 3.063 1.005; H 2.915 1.530 1.070; H 2.162 2.426 -1.032; Si 0.386 -2.260 1.194; H 1.689 -2.847 0.772; H 0.448 -2.053 2.669; H -0.676 -3.266 0.921"}}, {"species": "In(SiH3)2", "name": "bis(silyl)indium", "formula": "H6InSi2", "spin": "doublet", "⟨S²⟩_in_ωB97M-V": 0.754, "starts_relaxed": {"by the learned potential": 16, "by DFT, until clearly higher": 3}, "in_PBE0-D3(BJ)": {"bonds_to_the_centre": [{"ligand": "SiH3", "count": 2, "distances_Å": {"In–Si": 2.622}, "bond_order": 0.96, "relaxed_force_constant_N_per_m": 95, "ligand's_intrinsic_charge_e": -0.11}], "angles_degrees": {"Si–In–Si": [124]}, "centre's_charge_e": {"intrinsic": 0.22, "Bader": 0.32}, "centre's_intrinsic_spin_population": 0.76, "dipole_moment_D": 0.5, "highest_filled_level_eV": -5.2, "orbital_gap_eV": 2.47, "zero_point_energy_kJ_per_mol": 124.0, "entropy_at_298_K_J_per_mol_K": 372, "strongest_harmonic_infrared_bands_[cm⁻¹,km/mol]": [[807, 769], [851, 94], [2174, 209], [2190, 167], [2203, 186]], "atoms_Å": "In 0.000 0.000 0.000; Si 0.256 1.446 -2.172; H -0.922 2.306 -2.484; H 0.462 0.519 -3.322; H 1.453 2.327 -2.086; Si -2.308 -0.791 0.962; H -2.749 0.211 1.976; H -3.391 -0.916 -0.056; H -2.180 -2.103 1.654"}}, {"species": "SiH3", "name": "silyl radical", "formula": "H3Si", "smiles": "[SiH3]", "spin": "doublet", "⟨S²⟩_in_ωB97M-V": 0.751}], "run_times": ["search over shapes, conformers and spins, with the learned potential OrbMol-v2, 3 runs (4 to 13 atoms): 11 to 36 s each on 4 vCPUs (AMD EPYC).", "PBE0-D3(BJ) relaxations and vibrations, in the DFT code (13 atoms): 221 s on 8 vCPUs (AMD EPYC).", "single points in four functionals, with PBE0's charges and bond orders, in the DFT code (13 atoms): 71 s on 8 vCPUs (AMD EPYC).", "PBE0-D3(BJ) relaxations and vibrations, in the DFT code, 2 runs (4 to 9 atoms): 9 to 440 s each on 4 vCPUs (AMD EPYC).", "single points in four functionals, with PBE0's charges and bond orders, in the DFT code, 2 runs (4 to 9 atoms): 11 to 99 s each on 4 vCPUs (AMD EPYC).", "PBE0 single points without and with spin–orbit coupling, in the DFT code, 3 runs (4 to 13 atoms): 4 to 63 s each on 4 vCPUs (AMD EPYC).", "CCSD(T) in a triple-zeta basis, and MP2 in a quadruple-zeta one, in the DFT code (13 atoms): 58 s on 16 vCPUs (AMD EPYC).", "CCSD(T) in a triple-zeta basis, and MP2 in a quadruple-zeta one, in the DFT code (9 atoms): 117 s on 8 vCPUs (AMD EPYC).", "CCSD(T) in a triple-zeta basis, and MP2 in a quadruple-zeta one, in the DFT code (4 atoms): 4 s on 4 vCPUs (AMD EPYC).", "PBE0-D3(BJ) single points of the two unrelaxed fragments, in the DFT code (9 atoms): 14 s on 4 vCPUs (AMD EPYC)."]}